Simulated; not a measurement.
{"material": "amorphous Ta₆₆Ti₂₅La₉ oxide", "family": "optical oxide films and glasses", "design": {"base": "Ta", "second": "La", "second_percent": 9, "third": "Ti", "third_percent": 25, "fourth": null, "fourth_percent": 0}, "nominal_atomic_percent": {"La": 2.74, "O": 69.56, "Ta": 20.09, "Ti": 7.61}, "method": "One cell of this glass, which learned potentials quenched from the melt and DFT then relaxed. One cell's values scatter about the glass's. Springs kept the hot anions from pairing. So fast a quench leaves more disorder than a real glass has, and the composition may really crystallise or unmix. VASP then calculated the cells in r²SCAN+rVV10 at one k-point, without spin. A cell counts as relaxed if no force is over 0.15 eV/Å. A learned potential proposes how the ions follow a strain or a field, and directions in which it slides are pinned. That can leave one cell's modulus a fifth too high. The moduli are Voigt's averages, an upper bound. Neighbours are counted within 1.32 times the cation's usual distance to its three nearest anions, and their means are over the cations. The mean bond length averages each kind of bond's median. The formation energy is from the elements' crystals and molecules, whose runs had their own cutoff and k-meshes, with no correction. The electrons' responses are plain r²SCAN's. The spectrum is of independent electrons on a finer mesh, with the empty bands raised by HSE06's shift. Tauc's line is fitted where α is 30,000 to 200,000 per cm, and no gap is given where it ends well below the cells' lowest transitions. The index is at 633 nm, from ε∞ in a finite field, with that spectrum's dispersion.", "check_against_measurements": {"summary": "Against measurements on dense films and bulk glasses of oxides and oxynitrides, this method's mean error, and its root-mean-square error in a change, were: density 1% low and 5% (45 cases); Young's modulus 18% low and 21% (29 cases); index 1% high and 3% (34 cases); dielectric constant κ 3% low and 37% (76 cases); Tauc gap 13% low and 23% (31 cases, and 1 with no value). Over amorphous materials of all sorts, they were 1% high and 2% for 50 bond lengths, and 1% high and 13% for 53 coordination numbers. No formation energy or thermal conductivity was compared.", "properties": {"density": {"bar": "met", "least_change_taken_as_resolved": "12%"}, "Young's modulus": {"bar": "missed, with an error in a change of 21% (23% among films), against a bar of 11% and 64% for predicting no change", "least_change_taken_as_resolved": "26%"}, "refractive index": {"bar": "missed, with an error in a change of 4.1% among films, against a bar of 3.5% and 19% for predicting no change", "least_change_taken_as_resolved": "7%"}, "dielectric constant κ": {"bar": "missed, with an error in a change of 37% (45% among films), against a bar of 15% and 90% for predicting no change", "least_change_taken_as_resolved": "57%"}, "Tauc gap": {"bar": "missed, with an error in a change of 23%, against a bar of 9% and 39% for predicting no change", "least_change_taken_as_resolved": "26%"}, "mean bond length": {"bar": "missed, with an error in a change of 2.7% among films, against a bar of 2% and 22% for predicting no change", "least_change_taken_as_resolved": "4%"}, "mean coordination number": {"bar": "missed, with an error in a change of 13% (15% among films), against a bar of 10% and 69% for predicting no change", "least_change_taken_as_resolved": "17%"}}}, "atoms_in_the_cell": {"La": 3, "O": 71, "Ta": 21, "Ti": 7}, "density_g_per_cm3": 6.843, "youngs_modulus_gpa": 98.875, "mean_coordination": 5.871, "mean_bond_length_angstrom": 2.033, "formation_energy_ev_per_atom": -3.179, "static_dielectric_constant": 23.729, "refractive_index": 2.166, "tauc_gap_ev": 4.409, "bulk_modulus_gpa": 65.431, "shear_modulus_gpa": 39.609, "electronic_dielectric_constant": 4.486, "hse06_gap_between_levels_at_gamma_ev": 4.273, "failures": [], "structure_from_the_learned_potential": {"cubic_cell_side_angstrom": 11.221, "positions_angstrom": {"La": [[2.094, 9.803, 8.38], [9.888, 3.677, 10.527], [10.915, 9.35, 5.352]], "O": [[3.395, 9.226, 3.185], [6.961, 0.857, 3.987], [3.671, 2.204, 0.13], [10.087, 8.527, 1.056], [4.992, 6.043, 3.2], [6.89, 1.267, 7.683], [10.372, 1.745, 8.637], [8.403, 1.604, 1.932], [1.238, 2.488, 9.8], [1.741, 4.279, 2.932], [9.532, 7.81, 3.732], [7.848, 8.266, 9.968], [5.694, 4.519, 5.712], [9.48, 10.612, 2.937], [5.442, 9.988, 10.555], [8.22, 4.199, 4.879], [5.263, 8.281, 1.574], [9.308, 11.001, 5.332], [10.878, 3.171, 6.376], [1.419, 6.678, 8.899], [0.903, 10.049, 1.769], [4.079, 8.651, 8.284], [2.862, 6.91, 1.078], [5.823, 3.32, 3.179], [1.641, 8.556, 10.674], [10.649, 8.003, 7.351], [3.917, 0.805, 3.681], [3.6, 10.654, 6.255], [1.784, 10.701, 4.426], [8.692, 5.468, 0.066], [11.135, 6.404, 11.159], [10.199, 9.079, 9.736], [1.69, 1.222, 7.05], [9.582, 5.604, 6.367], [0.544, 10.999, 10.271], [9.444, 6.649, 8.974], [3.111, 4.712, 5.286], [7.533, 10.137, 1.027], [7.204, 6.632, 5.053], [11.187, 10.543, 7.539], [7.83, 7.628, 1.175], [4.158, 2.262, 6.118], [8.2, 3.615, 8.102], [7.764, 2.74, 10.669], [10.889, 5.422, 3.982], [2.346, 7.049, 3.83], [6.833, 7.789, 7.607], [3.372, 0.256, 9.346], [3.462, 10.739, 0.978], [2.246, 4.776, 10.955], [5.781, 0.949, 1.405], [5.23, 3.492, 8.454], [7.163, 9.013, 3.658], [10.341, 2.216, 3.609], [7.955, 5.514, 2.964], [8.59, 10.367, 8.112], [0.981, 5.933, 6.206], [11.05, 4.452, 8.612], [1.67, 2.202, 4.519], [1.869, 8.648, 6.172], [6.093, 1.165, 10.152], [4.324, 5.848, 7.721], [8.612, 8.548, 6.21], [9.01, 0.367, 10.58], [1.821, 1.491, 1.951], [0.235, 3.181, 1.062], [4.824, 8.243, 5.345], [5.48, 7.162, 10.301], [2.383, 3.762, 7.63], [8.494, 1.916, 5.766], [6.6, 10.296, 6.082]], "Ta": [[6.768, 2.613, 8.917], [1.956, 3.015, 0.161], [11.189, 6.166, 7.735], [4.382, 0.469, 10.804], [4.159, 4.116, 6.798], [2.852, 1.09, 5.497], [2.378, 10.894, 2.49], [3.858, 7.429, 2.49], [0.811, 2.753, 7.817], [10.253, 11.125, 9.068], [6.39, 8.629, 0.104], [6.379, 4.949, 3.971], [8.826, 8.353, 8.117], [6.704, 8.455, 5.405], [5.202, 7.293, 8.464], [7.583, 0.939, 0.431], [9.256, 7.145, 10.968], [8.899, 1.059, 3.883], [8.641, 8.999, 2.402], [9.15, 5.96, 4.427], [1.63, 5.467, 4.425]], "Ti": [[0.262, 9.467, 0.062], [3.179, 9.249, 5.191], [1.622, 6.571, 10.747], [9.066, 3.596, 6.43], [7.879, 0.155, 6.601], [5.545, 1.508, 3.106], [0.787, 2.7, 2.966]]}}, "structure_relaxed_by_dft": {"cubic_cell_side_angstrom": 11.134, "positions_angstrom": {"La": [[2.114, 10.06, 8.241], [9.817, 3.527, 10.437], [10.834, 9.307, 5.246]], "O": [[3.296, 9.134, 3.521], [6.736, 0.76, 4.121], [3.542, 2.334, 0.415], [9.914, 8.675, 0.963], [5.039, 5.995, 3.113], [6.723, 1.188, 7.754], [10.399, 1.675, 8.717], [8.245, 1.542, 2.034], [1.214, 2.741, 9.963], [2.067, 4.077, 2.423], [9.536, 7.557, 3.555], [7.703, 8.148, 9.846], [5.859, 4.411, 5.725], [9.363, 10.464, 3.032], [5.298, 10.044, 10.532], [8.26, 3.983, 4.702], [5.223, 8.325, 1.617], [9.053, 10.815, 5.385], [10.769, 3.036, 6.501], [1.532, 6.661, 8.641], [0.999, 9.576, 1.815], [4.016, 8.753, 7.657], [2.948, 7.081, 1.033], [5.689, 3.244, 3.174], [2.021, 8.718, 10.334], [10.606, 7.866, 7.2], [3.664, 0.862, 3.62], [3.485, 10.753, 6.065], [1.376, 11.023, 4.418], [9.19, 5.508, 0.224], [0.208, 7.074, 11.026], [10.061, 8.924, 9.566], [1.647, 1.256, 7.06], [9.589, 5.466, 6.145], [0.438, 10.804, 10.29], [9.393, 6.544, 8.875], [3.37, 4.729, 5.157], [7.434, 10.061, 1.033], [7.33, 6.427, 4.886], [11.037, 10.444, 7.482], [7.736, 7.548, 1.095], [4.091, 2.268, 5.968], [8.195, 3.528, 8.105], [7.657, 2.781, 10.7], [10.915, 4.807, 3.705], [2.276, 6.663, 3.594], [6.831, 7.565, 7.495], [3.232, 0.539, 9.406], [3.339, 10.717, 1.117], [2.381, 5.011, 10.805], [5.645, 0.883, 1.51], [5.227, 3.543, 8.438], [7.081, 8.878, 3.609], [10.203, 2.052, 3.752], [7.934, 5.279, 2.785], [8.443, 10.215, 8.038], [1.039, 5.708, 5.927], [11.003, 4.49, 8.543], [1.639, 2.771, 4.527], [1.868, 8.609, 6.028], [5.928, 1.294, 10.232], [4.251, 5.841, 7.609], [8.602, 8.405, 6.098], [8.767, 0.387, 10.426], [1.4, 1.301, 2.106], [0.104, 3.293, 1.153], [4.915, 7.78, 5.36], [5.167, 7.353, 10.046], [2.452, 3.738, 7.556], [8.324, 1.827, 5.83], [6.392, 9.995, 6.109]], "Ta": [[6.722, 2.603, 8.93], [2.01, 3.418, 0.48], [0.097, 6.092, 7.488], [4.224, 0.605, 10.907], [4.263, 4.049, 6.736], [2.591, 1.254, 5.39], [2.214, 10.752, 2.631], [3.823, 7.407, 2.571], [0.878, 2.806, 8.0], [10.088, 10.968, 9.043], [6.237, 8.613, 0.073], [6.381, 4.86, 3.902], [8.773, 8.195, 8.026], [6.787, 8.209, 5.341], [5.069, 7.358, 8.184], [7.418, 0.916, 0.507], [9.242, 7.233, 10.842], [8.682, 0.985, 3.97], [8.56, 8.872, 2.373], [9.244, 5.65, 4.166], [1.787, 5.004, 4.237]], "Ti": [[0.457, 9.2, 0.066], [3.476, 9.029, 5.522], [1.88, 6.813, 10.463], [9.024, 3.5, 6.398], [7.61, 0.056, 6.603], [5.367, 1.466, 3.195], [0.521, 2.7, 2.903]]}}, "run_times": ["melt and quench on the learned potential PET-MAD-S 1.6 (with VASP's single points, to correct its pressure), 6 runs (98 to 102 atoms): 5,262 to 11,836 s each on 4 vCPUs (AMD EPYC, Intel Xeon).", "r²SCAN+rVV10 relaxation in VASP, 6 runs (98 to 102 atoms): 1,604 to 4,037 s each on 16 vCPUs (AMD EPYC, Intel Xeon).", "r²SCAN response to a field in VASP, 4 runs (98 to 102 atoms): 1,751 to 2,999 s each on 16 vCPUs (AMD EPYC, Intel Xeon).", "r²SCAN+rVV10 force constants in VASP, 4 runs (98 to 102 atoms): 738 to 979 s each on 16 vCPUs (AMD EPYC, Intel Xeon).", "r²SCAN+rVV10 elastic constants in VASP, 6 runs (98 to 102 atoms): 1,182 to 2,652 s each on 16 vCPUs (AMD EPYC, Intel Xeon).", "HSE06 levels in VASP, 4 runs (98 to 102 atoms): 205 to 735 s each on 16 vCPUs (AMD EPYC).", "r²SCAN optical spectrum in VASP, 4 runs (98 to 102 atoms): 983 to 1,185 s each on 16 vCPUs (AMD EPYC)."]}